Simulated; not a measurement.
{"material": "amorphous Al₁O₁.₂₉N₀.₁₄ on Si", "family": "amorphous insulators on silicon, germanium and other cubic channels", "design": {"channel": "Si", "host": "Al", "guest": null, "share": 0.2, "nitrogen": 0.1}, "what": "one periodic stack of amorphous Al₁O₁.₂₉N₀.₁₄ and Si(001), with two interfaces", "formula": "Al58N10O88Si88", "method": "A stack is periodic, with two abrupt interfaces on Si(001), and has no native oxide, interlayer, hydrogen or fixed charge. The insulator has just enough extra anions to take the electrons of the faces' cut bonds. The insulator was melted and quenched between the faces by the learned potential PET-MAD, with every mass set to 25 u, under restraints that keep the channel whole, its back bonds free of anions, the anions apart and the film unpolarised. Then r²SCAN relaxed it for up to about eight steps at one k-point, with the channel's inner planes held, and lined up the two sides by the potentials at their atoms. The insulator's edges are medians over 6 cells of the glass alone, which PET-MAD quenched and r²SCAN relaxed. They are from PBE0 with 1/ε∞ of exact exchange, in one snapshot of PET-MAD's zero-point and 300 K vibrations. The channel's edges are HSE06's at r²SCAN's lattice, with the valence edge raised as spin–orbit coupling raises r²SCAN's. The code is our DFT code, but for the channel's lattice and spin–orbit shift and the glass's ε∞, which are VASP's.", "check_against_measurements": {"summary": "This method failed its check, against internal photoemission from one group on 12 channels and photoemission from seven groups on silicon. Between channels, a change in the insulator's conduction edge over the channel's valence edge was 0.68 eV off (root mean square), where 0.5 was allowed and predicting no change gives 0.70. A change of insulator was 0.69 eV off for electrons, against 0.64, and 0.87 for holes, against 0.92. Without silica, both were about twice as far off as predicting no change. Against internal photoemission, the conduction edges of insulators other than silica lay 0.5 eV too low on silicon, on average, and 0.5 eV too high on germanium. Barriers for holes were 0.7 eV too high on average, and Al₂O₃'s and HfO₂'s on silicon 0.9 to 2.3 eV too high. Nine of the alloy channels weren't compared, SiGe among them. The channel's gap, which the barrier for electrons subtracts, is unchecked, as are the density, the permittivity and the bonds.", "properties": {}}, "caveats": ["The potential feels no long-range field, and it sets where the ions near the interface end up, and so the interface's dipole. Melting eight pairs again in r²SCAN moved their mean barriers by up to 0.7 eV, and the standard errors leave that out.", "A stack has a gap if r²SCAN gives it over 0.3 eV at its one k-point. The others are averaged in, and the mean is unsound if they are the majority.", "By our own rule, a cell is partly crystallised if its cations' strongest Bragg peak is over half a perfect crystal's. Glassy ones have 0.15 to 0.4 of it, and some lie between.", "The hybrid's gaps of these glasses can miss those of real films by about 2 eV either way. Silica's is 9.9 eV against a measured 8.9 (Afanas'ev and Stesmans, 2000)."], "why_null": "On silicon, melts by this potential put the conduction edges of Al₂O₃, AlN and ZrO₂ 0.9 to 1.7 eV below those from internal photoemission, so such melts' barriers are left null where the cations are mostly Al or mostly Zr.", "against_photoemission": "This very pair wasn't compared. In the check's Al₂O₃ on Si, the insulator's conduction edge over the channel's valence edge is 1.37 eV below the median of 4 series of measurements (whose values span 0.6 eV), and the barrier for holes is 1.87 eV above the median of 6 series of measurements (whose values span 1.0 eV). Nitrogen moves the valence edge, and this design may miss by another amount.", "this_stack": {"electron_barrier_ev": null, "hole_barrier_ev": null, "r2scan_gap_at_one_k_point_ev": 1.075}, "mean_of_all_stacks": {"electron_barrier_ev": null, "hole_barrier_ev": null, "percent_with_a_gap": 60.0}, "partly_crystallised": false, "strongest_bragg_peak_of_the_cations": 0.176, "mean_atom_of_the_channel_faces": {"bonds_to_insulator_anions": 2.0, "bonds_to_insulator_cations": 0.0, "bonds_along_the_face": 0.0, "share_with_under_four_bonds": 0.0}, "largest_force_left_ev_angstrom": 0.041, "quench_ps": 14.1, "structure_from_learned_potential": {"lattice_angstrom": [[10.88, 0.0, 0.0], [0.0, 10.88, 0.0], [0.0, 0.0, 31.896]], "sites_fractional": [["Si", 0.0337, 0.0325, 0.432], ["Si", 0.2388, 0.242, 0.4293], ["Si", 0.9724, 0.4862, 0.4321], ["Si", 0.2919, 0.7852, 0.4314], ["Si", 0.5041, 0.9859, 0.4239], ["Si", 0.7621, 0.2727, 0.4323], ["Si", 0.5316, 0.5209, 0.4195], ["Si", 0.7258, 0.7384, 0.425], ["Si", 0.1224, 0.3813, 0.3882], ["Si", 0.383, 0.1325, 0.3867], ["Si", 0.1341, 0.8818, 0.3892], ["Si", 0.3744, 0.6302, 0.3855], ["Si", 0.6349, 0.3726, 0.3811], ["Si", 0.8767, 0.1275, 0.3898], ["Si", 0.628, 0.8744, 0.3791], ["Si", 0.8796, 0.6317, 0.3865], ["Si", 0.9996, 0.2523, 0.3438], ["Si", 0.2551, 0.0046, 0.3432], ["Si", 0.0066, 0.7561, 0.3443], ["Si", 0.2483, 0.5016, 0.3434], ["Si", 0.5019, 0.252, 0.3411], ["Si", 0.7571, 0.0052, 0.3422], ["Si", 0.499, 0.7485, 0.3398], ["Si", 0.7578, 0.5058, 0.3411], ["Si", 0.125, 0.125, 0.2985], ["Si", 0.375, 0.375, 0.2985], ["Si", 0.125, 0.625, 0.2985], ["Si", 0.375, 0.875, 0.2985], ["Si", 0.625, 0.125, 0.2985], ["Si", 0.875, 0.375, 0.2985], ["Si", 0.625, 0.625, 0.2985], ["Si", 0.875, 0.875, 0.2985], ["Si", 0.0, 0.0, 0.2558], ["Si", 0.25, 0.25, 0.2558], ["Si", 0.0, 0.5, 0.2558], ["Si", 0.25, 0.75, 0.2558], ["Si", 0.5, 0.0, 0.2558], ["Si", 0.75, 0.25, 0.2558], ["Si", 0.5, 0.5, 0.2558], ["Si", 0.75, 0.75, 0.2558], ["Si", 0.125, 0.375, 0.2132], ["Si", 0.375, 0.125, 0.2132], ["Si", 0.125, 0.875, 0.2132], ["Si", 0.375, 0.625, 0.2132], ["Si", 0.625, 0.375, 0.2132], ["Si", 0.875, 0.125, 0.2132], ["Si", 0.625, 0.875, 0.2132], ["Si", 0.875, 0.625, 0.2132], ["Si", 0.0, 0.25, 0.1705], ["Si", 0.25, 0.0, 0.1705], ["Si", 0.0, 0.75, 0.1705], ["Si", 0.25, 0.5, 0.1705], ["Si", 0.5, 0.25, 0.1705], ["Si", 0.75, 0.0, 0.1705], ["Si", 0.5, 0.75, 0.1705], ["Si", 0.75, 0.5, 0.1705], ["Si", 0.125, 0.125, 0.1279], ["Si", 0.375, 0.375, 0.1279], ["Si", 0.125, 0.625, 0.1279], ["Si", 0.375, 0.875, 0.1279], ["Si", 0.625, 0.125, 0.1279], ["Si", 0.875, 0.375, 0.1279], ["Si", 0.625, 0.625, 0.1279], ["Si", 0.875, 0.875, 0.1279], ["Si", 0.9953, 0.9998, 0.0857], ["Si", 0.2445, 0.2538, 0.0867], ["Si", 0.0025, 0.4985, 0.0828], ["Si", 0.2491, 0.7474, 0.0811], ["Si", 0.499, 0.9946, 0.0854], ["Si", 0.7501, 0.2548, 0.0873], ["Si", 0.493, 0.5089, 0.0858], ["Si", 0.7465, 0.7556, 0.0839], ["Si", 0.1323, 0.3724, 0.0379], ["Si", 0.3629, 0.1191, 0.0481], ["Si", 0.1097, 0.8713, 0.0415], ["Si", 0.3793, 0.6224, 0.0346], ["Si", 0.6233, 0.3832, 0.0482], ["Si", 0.869, 0.1281, 0.0445], ["Si", 0.6209, 0.8792, 0.0379], ["Si", 0.871, 0.6256, 0.043], ["Si", 0.0221, 0.2165, 0.0023], ["Si", 0.2278, 0.0104, 0.0037], ["Si", 0.9883, 0.7431, 0.9963], ["Si", 0.2965, 0.4515, 0.9934], ["Si", 0.4933, 0.2512, 0.0137], ["Si", 0.7058, 0.0542, 0.0018], ["Si", 0.5318, 0.7263, 0.9909], ["Si", 0.7313, 0.5125, 0.0023], ["O", 0.4543, 0.6827, 0.5538], ["O", 0.1983, 0.7596, 0.5581], ["Al", 0.0339, 0.7538, 0.5671], ["O", 0.4879, 0.0378, 0.9089], ["O", 0.56, 0.7363, 0.851], ["Al", 0.8967, 0.3723, 0.9315], ["Al", 0.8615, 0.2111, 0.5895], ["Al", 0.6434, 0.9485, 0.7448], ["O", 0.99, 0.5453, 0.8379], ["O", 0.4156, 0.7054, 0.762], ["Al", 0.5425, 0.6723, 0.7332], ["Al", 0.5937, 0.1031, 0.8007], ["Al", 0.5402, 0.3271, 0.5855], ["Al", 0.5176, 0.8359, 0.5875], ["Al", 0.8499, 0.1227, 0.7692], ["O", 0.8149, 0.5787, 0.6169], ["N", 0.6517, 0.4403, 0.8268], ["Al", 0.7972, 0.6049, 0.7341], ["O", 0.3093, 0.4515, 0.7615], ["O", 0.2785, 0.5249, 0.5169], ["Al", 0.7206, 0.3042, 0.8503], ["O", 0.1583, 0.2752, 0.6219], ["Al", 0.408, 0.4085, 0.7163], ["O", 0.0159, 0.4665, 0.9141], ["Al", 0.0859, 0.0107, 0.7279], ["O", 0.5481, 0.7382, 0.6341], ["Al", 0.637, 0.3964, 0.5027], ["Al", 0.7577, 0.4411, 0.5942], ["N", 0.5833, 0.4862, 0.6064], ["O", 0.9986, 0.9961, 0.9096], ["Al", 0.8368, 0.1024, 0.6861], ["O", 0.0726, 0.2406, 0.8801], ["O", 0.42, 0.5716, 0.8855], ["N", 0.0002, 0.5312, 0.4826], ["Al", 0.0296, 0.7111, 0.7337], ["O", 0.6545, 0.7796, 0.5599], ["Al", 0.0596, 0.4264, 0.5998], ["Al", 0.5467, 0.198, 0.7099], ["Al", 0.0057, 0.3806, 0.8572], ["O", 0.211, 0.945, 0.8202], ["O", 0.2413, 0.0974, 0.8972], ["Al", 0.0781, 0.1265, 0.9199], ["N", 0.7012, 0.2535, 0.4815], ["Al", 0.6831, 0.8404, 0.8442], ["O", 0.794, 0.8648, 0.6599], ["O", 0.5923, 0.0192, 0.4623], ["Al", 0.2171, 0.9261, 0.5618], ["Al", 0.2872, 0.6205, 0.7647], ["Al", 0.6658, 0.7883, 0.6684], ["O", 0.3335, 0.8382, 0.8833], ["Al", 0.147, 0.5715, 0.8455], ["O", 0.4978, 0.3731, 0.5348], ["Al", 0.949, 0.0203, 0.5282], ["O", 0.6349, 0.6168, 0.985], ["Al", 0.47, 0.1676, 0.8754], ["O", 0.5573, 0.3406, 0.7387], ["O", 0.2688, 0.7416, 0.4788], ["O", 0.6612, 0.6315, 0.7691], ["O", 0.9953, 0.0083, 0.683], ["O", 0.3952, 0.8919, 0.4389], ["O", 0.2971, 0.9446, 0.9657], ["O", 0.0938, 0.3923, 0.7316], ["Al", 0.6726, 0.1088, 0.6214], ["O", 0.8959, 0.7447, 0.5363], ["O", 0.6667, 0.1531, 0.6767], ["O", 0.9911, 0.9867, 0.4779], ["O", 0.5893, 0.8289, 0.7156], ["O", 0.8648, 0.382, 0.4374], ["O", 0.066, 0.5219, 0.6457], ["O", 0.4962, 0.7686, 0.9438], ["Al", 0.4521, 0.7227, 0.8931], ["Al", 0.3374, 0.9733, 0.9149], ["O", 0.7823, 0.9992, 0.5278], ["Al", 0.2256, 0.2414, 0.8631], ["Al", 0.9246, 0.6839, 0.8242], ["O", 0.4038, 0.2491, 0.6911], ["O", 0.2306, 0.0594, 0.742], ["Al", 0.9251, 0.9271, 0.6385], ["O", 0.7393, 0.9295, 0.8845], ["Al", 0.6449, 0.6058, 0.8255], ["N", 0.7584, 0.0326, 0.9538], ["O", 0.138, 0.1376, 0.4436], ["O", 0.5244, 0.1204, 0.5379], ["O", 0.8112, 0.4428, 0.7469], ["O", 0.6282, 0.6268, 0.434], ["O", 0.1594, 0.6698, 0.8892], ["Al", 0.4261, 0.0785, 0.5768], ["O", 0.0765, 0.8566, 0.7483], ["O", 0.9247, 0.6502, 0.6972], ["O", 0.7905, 0.4339, 0.9646], ["N", 0.8451, 0.0802, 0.6263], ["O", 0.0242, 0.8091, 0.8368], ["O", 0.8524, 0.336, 0.8792], ["O", 0.5432, 0.0783, 0.7476], ["Al", 0.6464, 0.1059, 0.5037], ["O", 0.5919, 0.1558, 0.9915], ["N", 0.2036, 0.4194, 0.8485], ["O", 0.6529, 0.9442, 0.8017], ["O", 0.558, 0.9972, 0.6098], ["Al", 0.9476, 0.3525, 0.7494], ["N", 0.6955, 0.2593, 0.5907], ["O", 0.0325, 0.5709, 0.5631], ["O", 0.2383, 0.2147, 0.8079], ["O", 0.0908, 0.6472, 0.9785], ["Al", 0.8671, 0.93, 0.9283], ["O", 0.6327, 0.1868, 0.8779], ["Al", 0.7617, 0.8343, 0.5225], ["O", 0.1296, 0.3617, 0.5517], ["O", 0.7533, 0.7899, 0.4712], ["O", 0.0108, 0.3313, 0.8006], ["Al", 0.9391, 0.6349, 0.6428], ["O", 0.9835, 0.1604, 0.5547], ["O", 0.912, 0.6763, 0.77], ["Al", 0.6542, 0.0483, 0.9113], ["Al", 0.3816, 0.4089, 0.4981], ["Al", 0.3079, 0.286, 0.6459], ["Al", 0.181, 0.3583, 0.787], ["O", 0.9112, 0.3625, 0.5995], ["Al", 0.1195, 0.5756, 0.9322], ["Al", 0.2015, 0.8002, 0.8521], ["O", 0.9064, 0.8036, 0.9593], ["Al", 0.678, 0.3744, 0.7746], ["Al", 0.3138, 0.6836, 0.527], ["O", 0.9721, 0.243, 0.9542], ["O", 0.4165, 0.2335, 0.6068], ["Al", 0.3315, 0.4472, 0.8904], ["Al", 0.1514, 0.4919, 0.6922], ["O", 0.1283, 0.115, 0.9813], ["N", 0.7296, 0.5132, 0.5346], ["O", 0.3769, 0.9152, 0.5742], ["O", 0.4449, 0.1035, 0.8239], ["O", 0.5084, 0.4605, 0.4672], ["O", 0.3766, 0.2917, 0.8856], ["Al", 0.2904, 0.0683, 0.7927], ["O", 0.2882, 0.4287, 0.6735], ["O", 0.7853, 0.0138, 0.7332], ["O", 0.2551, 0.4793, 0.9427], ["O", 0.8965, 0.2153, 0.7248], ["O", 0.2453, 0.0908, 0.5636], ["Al", 0.0614, 0.921, 0.8002], ["O", 0.4781, 0.5504, 0.6989], ["O", 0.7761, 0.707, 0.8402], ["O", 0.402, 0.343, 0.9852], ["O", 0.1674, 0.628, 0.7246], ["Al", 0.1182, 0.492, 0.5192], ["Al", 0.1369, 0.2085, 0.5698], ["Al", 0.6037, 0.613, 0.5618], ["N", 0.7286, 0.2114, 0.7979], ["Al", 0.8861, 0.5831, 0.5223], ["O", 0.6847, 0.6346, 0.6902], ["O", 0.9956, 0.7789, 0.622], ["O", 0.2908, 0.3047, 0.4724], ["Al", 0.5664, 0.5773, 0.6526], ["O", 0.2149, 0.676, 0.8111], ["O", 0.0481, 0.9278, 0.5617], ["O", 0.9921, 0.0516, 0.7795]]}, "structure_after_r2scan": {"lattice_angstrom": [[10.88, 0.0, 0.0], [0.0, 10.88, 0.0], [0.0, 0.0, 31.896]], "sites_fractional": [["Si", 0.0364, 0.031, 0.4292], ["Si", 0.2407, 0.2404, 0.4264], ["Si", 0.9747, 0.4818, 0.4299], ["Si", 0.2933, 0.7825, 0.4305], ["Si", 0.5052, 0.9832, 0.4224], ["Si", 0.7645, 0.2696, 0.4295], ["Si", 0.535, 0.5208, 0.4179], ["Si", 0.7307, 0.7361, 0.423], ["Si", 0.1242, 0.3799, 0.3866], ["Si", 0.3855, 0.1307, 0.3858], ["Si", 0.136, 0.8784, 0.3886], ["Si", 0.3754, 0.6279, 0.3854], ["Si", 0.6355, 0.3709, 0.3801], ["Si", 0.8781, 0.1248, 0.3886], ["Si", 0.6302, 0.873, 0.3784], ["Si", 0.8828, 0.6293, 0.3855], ["Si", 0.9995, 0.2514, 0.3428], ["Si", 0.2557, 0.0036, 0.3427], ["Si", 0.0072, 0.7555, 0.3433], ["Si", 0.2492, 0.5018, 0.3425], ["Si", 0.5016, 0.2518, 0.3403], ["Si", 0.757, 0.0048, 0.3412], ["Si", 0.4992, 0.748, 0.3395], ["Si", 0.7577, 0.5055, 0.3404], ["Si", 0.125, 0.125, 0.2985], ["Si", 0.375, 0.375, 0.2985], ["Si", 0.125, 0.625, 0.2985], ["Si", 0.375, 0.875, 0.2985], ["Si", 0.625, 0.125, 0.2985], ["Si", 0.875, 0.375, 0.2985], ["Si", 0.625, 0.625, 0.2985], ["Si", 0.875, 0.875, 0.2985], ["Si", 0.0, 0.0, 0.2558], ["Si", 0.25, 0.25, 0.2558], ["Si", 0.0, 0.5, 0.2558], ["Si", 0.25, 0.75, 0.2558], ["Si", 0.5, 0.0, 0.2558], ["Si", 0.75, 0.25, 0.2558], ["Si", 0.5, 0.5, 0.2558], ["Si", 0.75, 0.75, 0.2558], ["Si", 0.125, 0.375, 0.2132], ["Si", 0.375, 0.125, 0.2132], ["Si", 0.125, 0.875, 0.2132], ["Si", 0.375, 0.625, 0.2132], ["Si", 0.625, 0.375, 0.2132], ["Si", 0.875, 0.125, 0.2132], ["Si", 0.625, 0.875, 0.2132], ["Si", 0.875, 0.625, 0.2132], ["Si", 0.0, 0.25, 0.1705], ["Si", 0.25, 0.0, 0.1705], ["Si", 0.0, 0.75, 0.1705], ["Si", 0.25, 0.5, 0.1705], ["Si", 0.5, 0.25, 0.1705], ["Si", 0.75, 0.0, 0.1705], ["Si", 0.5, 0.75, 0.1705], ["Si", 0.75, 0.5, 0.1705], ["Si", 0.125, 0.125, 0.1279], ["Si", 0.375, 0.375, 0.1279], ["Si", 0.125, 0.625, 0.1279], ["Si", 0.375, 0.875, 0.1279], ["Si", 0.625, 0.125, 0.1279], ["Si", 0.875, 0.375, 0.1279], ["Si", 0.625, 0.625, 0.1279], ["Si", 0.875, 0.875, 0.1279], ["Si", 0.9952, 0.9988, 0.0855], ["Si", 0.2454, 0.2516, 0.0863], ["Si", 0.0024, 0.4976, 0.0827], ["Si", 0.2489, 0.7459, 0.0811], ["Si", 0.4988, 0.9935, 0.0848], ["Si", 0.7515, 0.2532, 0.0871], ["Si", 0.494, 0.5068, 0.0855], ["Si", 0.7461, 0.7549, 0.0834], ["Si", 0.1305, 0.3684, 0.037], ["Si", 0.3624, 0.1172, 0.0469], ["Si", 0.108, 0.868, 0.0413], ["Si", 0.3764, 0.6182, 0.0339], ["Si", 0.6229, 0.3791, 0.048], ["Si", 0.8664, 0.1241, 0.0435], ["Si", 0.6184, 0.8767, 0.0363], ["Si", 0.8687, 0.6217, 0.0427], ["Si", 0.0199, 0.2116, 0.0012], ["Si", 0.2259, 0.0061, 0.0035], ["Si", 0.9852, 0.7393, 0.9962], ["Si", 0.2956, 0.4453, 0.993], ["Si", 0.4934, 0.2487, 0.0125], ["Si", 0.7035, 0.0514, 1.0], ["Si", 0.5288, 0.7188, 0.9907], ["Si", 0.7292, 0.5079, 0.0019], ["O", 0.4591, 0.6731, 0.5528], ["O", 0.2038, 0.75, 0.5583], ["Al", 0.0384, 0.7461, 0.5655], ["O", 0.4835, 0.0222, 0.9076], ["O", 0.5543, 0.7227, 0.85], ["Al", 0.8904, 0.3638, 0.9306], ["Al", 0.8666, 0.2005, 0.5894], ["Al", 0.6386, 0.9366, 0.7446], ["O", 0.985, 0.5318, 0.8362], ["O", 0.4138, 0.6886, 0.7608], ["Al", 0.5407, 0.6597, 0.7316], ["Al", 0.5898, 0.092, 0.8013], ["Al", 0.5442, 0.3151, 0.583], ["Al", 0.5216, 0.825, 0.5849], ["Al", 0.8466, 0.1105, 0.7686], ["O", 0.8168, 0.5675, 0.6157], ["N", 0.6479, 0.4278, 0.8248], ["Al", 0.7958, 0.593, 0.7327], ["O", 0.3057, 0.4376, 0.76], ["O", 0.2826, 0.519, 0.5151], ["Al", 0.715, 0.2921, 0.8488], ["O", 0.1629, 0.267, 0.6194], ["Al", 0.4068, 0.3968, 0.7148], ["O", 0.0107, 0.4562, 0.9124], ["Al", 0.0843, 0.9969, 0.7278], ["O", 0.5515, 0.7278, 0.6319], ["Al", 0.6409, 0.3906, 0.5005], ["Al", 0.761, 0.4301, 0.5925], ["N", 0.5867, 0.4751, 0.6043], ["O", 0.9948, 0.9858, 0.9078], ["Al", 0.8334, 0.0879, 0.6857], ["O", 0.0687, 0.2279, 0.8792], ["O", 0.4139, 0.5578, 0.8835], ["N", 0.0037, 0.5248, 0.4807], ["Al", 0.0279, 0.6978, 0.7331], ["O", 0.6585, 0.7711, 0.5573], ["Al", 0.0631, 0.4187, 0.5975], ["Al", 0.5442, 0.1849, 0.709], ["Al", 0.001, 0.3677, 0.8565], ["O", 0.207, 0.9299, 0.8192], ["O", 0.2411, 0.0842, 0.8949], ["Al", 0.0741, 0.1156, 0.9196], ["N", 0.7038, 0.248, 0.4788], ["Al", 0.6775, 0.8269, 0.8438], ["O", 0.793, 0.8556, 0.6598], ["O", 0.5928, 0.0122, 0.4616], ["Al", 0.2226, 0.9165, 0.5583], ["Al", 0.2841, 0.6067, 0.7642], ["Al", 0.6648, 0.7785, 0.6678], ["O", 0.3285, 0.8237, 0.8826], ["Al", 0.1414, 0.5583, 0.8447], ["O", 0.5018, 0.3663, 0.5327], ["Al", 0.9537, 0.0133, 0.5259], ["O", 0.6331, 0.6111, 0.9837], ["Al", 0.4588, 0.1506, 0.8746], ["O", 0.5554, 0.3287, 0.737], ["O", 0.2725, 0.7414, 0.4789], ["O", 0.6593, 0.619, 0.7673], ["O", 0.995, 0.9955, 0.6829], ["O", 0.395, 0.8907, 0.4373], ["O", 0.292, 0.937, 0.9653], ["O", 0.0903, 0.3787, 0.7289], ["Al", 0.675, 0.099, 0.6199], ["O", 0.8997, 0.7358, 0.5351], ["O", 0.6641, 0.1391, 0.6755], ["O", 0.994, 0.9858, 0.4752], ["O", 0.585, 0.8179, 0.7145], ["O", 0.8656, 0.3798, 0.4354], ["O", 0.0678, 0.5131, 0.6437], ["O", 0.4913, 0.7569, 0.9428], ["Al", 0.4473, 0.7082, 0.8927], ["Al", 0.3332, 0.9584, 0.9145], ["O", 0.7878, 0.9918, 0.5263], ["Al", 0.2205, 0.2284, 0.8618], ["Al", 0.919, 0.6703, 0.8234], ["O", 0.4028, 0.2373, 0.6892], ["O", 0.2301, 0.0429, 0.7413], ["Al", 0.9243, 0.9168, 0.6386], ["O", 0.735, 0.917, 0.8835], ["Al", 0.639, 0.5929, 0.8238], ["N", 0.7555, 0.0294, 0.9516], ["O", 0.1394, 0.1371, 0.4411], ["O", 0.5313, 0.1182, 0.5371], ["O", 0.8086, 0.4301, 0.7443], ["O", 0.6312, 0.6263, 0.4327], ["O", 0.1535, 0.6566, 0.8879], ["Al", 0.4309, 0.0691, 0.5745], ["O", 0.0733, 0.8434, 0.7481], ["O", 0.9249, 0.6384, 0.6957], ["O", 0.7869, 0.4311, 0.9631], ["N", 0.8471, 0.0696, 0.6258], ["O", 0.0193, 0.7945, 0.8358], ["O", 0.8469, 0.3237, 0.878], ["O", 0.5404, 0.0675, 0.7473], ["Al", 0.6508, 0.1011, 0.5017], ["O", 0.5906, 0.1541, 0.9888], ["N", 0.1981, 0.4058, 0.847], ["O", 0.6476, 0.932, 0.8014], ["O", 0.5606, 0.9874, 0.6074], ["Al", 0.9452, 0.3398, 0.7476], ["N", 0.7007, 0.25, 0.5899], ["O", 0.037, 0.5623, 0.5612], ["O", 0.2324, 0.2005, 0.8065], ["O", 0.0856, 0.6443, 0.9766], ["Al", 0.8628, 0.923, 0.9277], ["O", 0.6231, 0.1704, 0.8736], ["Al", 0.7671, 0.8272, 0.5207], ["O", 0.1335, 0.3531, 0.5493], ["O", 0.7625, 0.7856, 0.4691], ["O", 0.0077, 0.3203, 0.7989], ["Al", 0.9406, 0.6256, 0.6412], ["O", 0.9881, 0.1506, 0.5541], ["O", 0.9091, 0.6631, 0.7688], ["Al", 0.6488, 0.0363, 0.9098], ["Al", 0.3864, 0.4042, 0.496], ["Al", 0.3106, 0.2771, 0.6441], ["Al", 0.1778, 0.3452, 0.7863], ["O", 0.9156, 0.3531, 0.5973], ["Al", 0.113, 0.5653, 0.932], ["Al", 0.1968, 0.7861, 0.8516], ["O", 0.9008, 0.7989, 0.9596], ["Al", 0.6761, 0.3626, 0.7729], ["Al", 0.318, 0.6763, 0.5261], ["O", 0.9678, 0.2358, 0.9531], ["O", 0.4192, 0.2239, 0.6049], ["Al", 0.3251, 0.4342, 0.8901], ["Al", 0.1502, 0.4798, 0.6907], ["O", 0.1259, 0.1093, 0.9795], ["N", 0.7343, 0.5043, 0.5332], ["O", 0.3831, 0.9061, 0.57], ["O", 0.4372, 0.0884, 0.8224], ["O", 0.513, 0.4589, 0.4657], ["O", 0.3711, 0.2796, 0.8838], ["Al", 0.2871, 0.054, 0.7923], ["O", 0.2879, 0.4184, 0.672], ["O", 0.7812, 0.001, 0.7329], ["O", 0.2493, 0.4694, 0.942], ["O", 0.8934, 0.2016, 0.7238], ["O", 0.2501, 0.0812, 0.5613], ["Al", 0.0565, 0.9078, 0.8], ["O", 0.4794, 0.5375, 0.6967], ["O", 0.7701, 0.6944, 0.8383], ["O", 0.4034, 0.3403, 0.983], ["O", 0.1656, 0.6149, 0.7236], ["Al", 0.1227, 0.483, 0.5167], ["Al", 0.142, 0.2003, 0.5677], ["Al", 0.6087, 0.6031, 0.5605], ["N", 0.7252, 0.2003, 0.7963], ["Al", 0.8906, 0.5751, 0.5208], ["O", 0.6848, 0.6249, 0.6889], ["O", 0.9952, 0.7712, 0.6202], ["O", 0.2932, 0.3043, 0.4694], ["Al", 0.5694, 0.5656, 0.6506], ["O", 0.211, 0.662, 0.8102], ["O", 0.0553, 0.9175, 0.5572], ["O", 0.9888, 0.0384, 0.7788]]}, "definitions": "The barrier for holes is the channel's valence edge less the insulator's, and that for electrons is the insulator's conduction edge less the channel's. By our own rule, the glass's valence edge passes over one filled level for every 20 anions, which in oxides usually puts it 0.2 to 0.7 eV under the highest, and with nitrogen can put it further. Its conduction edge passes over up to as many empty levels that are spread over fewer than ten atoms.", "run_times": ["r²SCAN and HSE06 on the channel's crystal in our DFT code (8 atoms): 26 s on 16 vCPUs (Intel Xeon).", "melt, quench and vibrations of the glass with PET-MAD, 6 runs (124 atoms): 1,336 to 3,092 s each on 4 vCPUs (AMD EPYC, Intel Xeon).", "r²SCAN relaxation of the glass in our DFT code, 6 runs (124 atoms): 96 to 401 s each on 16 vCPUs (AMD EPYC, Intel Xeon).", "levels of the glass in our DFT code, once with HSE06 and twice with dielectric-dependent PBE0, 6 runs (124 atoms): 102 to 258 s each on 16 vCPUs (AMD EPYC, Intel Xeon).", "melt and quench of the insulator on the channel with PET-MAD, 10 runs (244 atoms): 750 to 1,650 s each on 16 vCPUs (AMD EPYC, Intel Xeon).", "r²SCAN relaxation of the stack in our DFT code, 10 runs (244 atoms): 73 to 228 s each on 16 vCPUs (AMD EPYC, Intel Xeon)."]}